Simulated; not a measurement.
{"formula": "MgCdSe2", "space_group": "P-4m2", "property": "refractive index and optical absorption", "method": {"name": "r²SCAN+rVV10 by independent particles, moved to HSE06's gap, without excitons, local fields, phonons or spin–orbit coupling", "program": "dft", "known_error": "In our tests on 54 crystals with direct gaps over 1.2 eV, it missed the refractive index measured below the gap by 3% on average, while Abbe numbers were about a quarter too high, and absorption near the edge was often only half the measured."}, "notes": ["The onsets share the error of HSE06's gap. In our tests on 150 semiconductors to which it gave 1 to 4 eV, HSE06 missed the measured gap by 0.3 eV on average, and was up to about 1 eV too narrow in ionic ones.", "The remaining notes are on the crystal's structure and ground state.", "The gap in r²SCAN+rVV10 is typically 20 to 30% too narrow, by our tests."], "caution": "Some of these results are doubtful; see the notes after them.", "structure": {"cell": {"a": 4.259, "c": 5.991}, "sites": [["Mg", "1a", 0, 0, 0], ["Cd", "1c", 0.5, 0.5, 0.5], ["Se", "2g", 0, 0.5, 0.2388]], "relaxed_in": "r²SCAN+rVV10", "starting_structure": "a calculated one, made by putting other elements into a structure from the Materials Project or the Crystallography Open Database and relaxing it with the learned potential PET-OMat"}, "values": {"refractive_index_at_long_wavelengths": 2.27, "electronic_permittivity": 5.14, "refractive_index_at_589_nm": 2.42, "birefringence_at_long_wavelengths": 0.003, "birefringence_at_589_nm": 0.006, "abbe_number": null, "onset_of_direct_absorption_at_1_per_μm_eV": 2.53, "onset_above_band_gap_eV": 0.04, "onset_of_direct_absorption_at_10_per_μm_eV": 3.68, "direct_absorption_at_589_nm_per_μm": 0, "efficiency_of_an_ideal_solar_cell_0.5_μm_thick_by_direct_absorption_percent": 11.6}, "ground_state": {"method": "r²SCAN+rVV10", "program": "dft", "energy_above_hull_meV_per_atom": 14, "magnetic_order": "none"}, "notes_on_the_results": {"notes": ["Every transition is moved up by 0.46 eV, which makes the least direct gap 2.49 eV, as in HSE06. That is also its band gap.", "The transition across r²SCAN+rVV10's least direct gap, at Γ, is allowed: its Kane energy 2|p|²/m is 7.1 eV, as a mean over polarisations (11 across c and 0.00 along c). That is summed over the 2 transitions within about 0.03 eV of the lowest. Another strong transition lies only 0.11 eV higher, and isn't counted.", "Some polarisation reaches 1 per μm at 2.51 eV, and at 2.62 eV all of them do, a spread of 0.11 eV. By axis, it is first reached at 2.51 eV across c and 2.62 eV along c.", "Up to 9 eV, the mean ε₂, smoothed, has peaks of 5.6 at 4.6 eV, 8.7 at 5.9 eV, 8.9 at 6.5 eV and 8.9 at 8.1 eV.", "The mean index rises by 0.2000 from 656 to 486 nm, for an Abbe number of 7.1, which doesn't count, since the crystal absorbs at or near those wavelengths.", "Sunlight (AM1.5G) offers 6.3 mA/cm² above the band gap of 2.49 eV, of which a film 500 nm thick on a mirror, with no reflection at its front, absorbs 5.8. With only the radiative loss of a perfect absorber with that gap, a film's efficiency would be 11.6%.", "Spin–orbit coupling, which is left out, narrows the least direct gap by 0.13 eV, and may move the onsets by as much."]}, "run_times": {"this_property": ["HSE06 single point (4 atoms, 108 k-points): 23 s on 16 vCPUs (AMD EPYC).", "r²SCAN+rVV10 single point with independent-particle optics, 2 runs (4 atoms, 150 k-points): 8 s (1 k-point for the optics, 8 empty bands) and 45 s (21 empty bands) on 4 vCPUs (AMD EPYC).", "Together these used 9.7 vCPU-minutes."]}}